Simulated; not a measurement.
{"formula": "Ba2ZnO3", "space_group": "C2/c", "property": "point defect", "of": {"defect": "K on Ba's site", "site": ["Ba", "8f", 0.2336, 0.2051, 0.3474]}, "method": {"name": "HSE06 supercell at one k-point, with the atoms held where r²SCAN left them after a search in PBEsol, and corrected for its size", "program": "VASP 6.6.1, with our DFT code for the band gap and the permittivities, and pydefect 0.10.1 for the correction", "known_error": "Only two deep acceptors' levels were checked, which were 0.06 and 0.13 eV deeper than measured."}, "notes": ["Charges from +1 to −1 were calculated, in a supercell of 72 atoms whose images lie 10.5 Å apart. There, at one mean-value k-point, away from Γ, VASP relaxed nine defect structures with PBEsol, and then, with r²SCAN, the best at each charge that the defect held. A relaxation stops, often at its first step in the second functional, once it is predicted to gain under 4 meV more in the first or 8 meV in the second, and that gain is counted. One that runs out of steps may have up to 50 meV left. The size correction (after Kumagai and Oba) uses a static permittivity of 17 to 22 by axis. Of two sites it is on the one that is lowest at a charge of −1, by 0.07 eV in PBEsol. Its other charges were started only there, and on another site its levels may differ.", "Only the nearest neighbours are listed, so longer bonds may be left out.", "The remaining notes are on the crystal's structure and ground state.", "The gap in r²SCAN is typically 20 to 30% too narrow, by our tests."], "caution": "Some of these results are doubtful; see the notes after them.", "structure": {"cell": {"a": 5.849, "b": 11.374, "c": 12.585, "beta": 93.29}, "sites": [["Ba", "8f", 0.2336, 0.2051, 0.3474], ["Ba", "8f", 0.2409, 0.1037, 0.925], ["Zn", "8f", 0.2294, 0.4983, 0.8362], ["O", "4e", 0, 0.003, 0.25], ["O", "4e", 0, 0.4063, 0.25], ["O", "8f", 0.1818, 0.3297, 0.8669], ["O", "8f", 0.2271, 0.0985, 0.5352]], "relaxed_in": "r²SCAN", "starting_structure": "a measured one from the Crystallography Open Database"}, "values": {"host_band_gap_eV": 4.41, "stable_charges": [0, -1], "transition_levels": [{"charges": "0/-1", "above_valence_band_eV": null, "below_conduction_band_eV": null}]}, "ground_state": {"method": "r²SCAN", "program": "our DFT code", "energy_above_hull_meV_per_atom": 0, "magnetic_order": "none"}, "notes_on_the_results": {"notes": ["VASP then ran HSE06 on three of the defect's structures and on the perfect cell, with the atoms held. Those are the states that were stable in r²SCAN or might become so, and the hybrid hasn't tested any other charge. The valence-band top is the perfect cell's highest level, moved by r²SCAN's step from its k-point to the true top, and the gap of 4.4 eV is HSE06's by our DFT code.", "A carrier is widely spread in the hybrid. In so small a cell its exchange with itself and the size correction then make its level too deep, so that isn't settled. In our tests such acceptors came out 0.15 to 0.35 eV deeper than measured.", "As the Fermi level rises through the gap, the defect's charge goes from 0 to −1. (0/−1) isn't settled, and came out 0.26 eV above the valence-band top and 4.15 eV below the conduction-band bottom. No positive state was found to be stable in the gap (though the crossing (+1/0) lies only 0.35 eV inside the valence band).", "Counting from the valence-band top, the study from r²SCAN's energies, in the same gap, has (0/−1) not settled.", "At a charge of −1, it has 6 O at 2.71 to 3.07 Å and 1 Zn at 3.27 Å, where Ba had 6 O at 2.65 to 2.91 Å and 1 Zn at 3.28 Å. At a charge of 0, with one unpaired electron and 56% of the atoms' spin on seven O, it has 6 O at 2.72 to 3.09 Å and 1 Zn at 3.26 Å, where Ba had 6 O at 2.65 to 2.91 Å and 1 Zn at 3.28 Å.", "At a charge of 0 a carrier has a wide orbital, which in so small a cell gains up to 0.10 eV too much by exchange with itself, so it may be bound that much less. At a charge of 0 the structure wasn't relaxed in the hybrid, and may spread the hole too far in so polar a crystal, so its level may be deeper.", "HSE06 often makes so wide a gap too narrow, by a few tenths of an eV or, in the widest, by over 2 eV, so levels may lie further from one edge or both than is given, and one just inside the true gap may be missed."]}, "run_times": {"this_property": ["Our DFT code, r²SCAN single point (24 atoms, 24 k-points): 13 s on 4 vCPUs (AMD EPYC).", "Our DFT code, HSE06 single point with band energies (24 atoms, 20 k-points, bands at 1 k-point): 2.6 min on 16 vCPUs (AMD EPYC).", "Our DFT code, r²SCAN single point with band energies (24 atoms, 50 k-points, bands at 4 k-points): 10 s on 16 vCPUs (AMD EPYC).", "Our DFT code, r²SCAN DFPT Γ-point phonons, permittivity and Born charges with their ground state (24 atoms, 24 k-points, further k-points of its own for the field's response): 72 s on 16 vCPUs (AMD EPYC).", "pydefect, finite-size charge corrections, 21 runs: 2 to 4 s each on 4 vCPUs, summing to 52 s.", "Its runs, timed or not, include those on the perfect crystal, and the semilocal search for the defect's structures."]}}